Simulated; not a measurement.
{"formula": "Ni2Si", "space_group": "Pnma", "property": "relaxed structure and ground state", "method": {"name": "LAK", "program": "VASP 6.6.1", "in_general": "The crystal is relaxed with density functional theory in VASP, a plane-wave PAW code, using LAK, a meta-GGA functional, with spin. DFT starts from a learned potential's guess (PET-MAD or PET-OMat) where that lies near the starting structure, and from the starting structure too where the guess goes far. A few collinear magnetic orders are tried wherever a moment survives, and the relaxation keeps the starting symmetry unless such an order lowers it. All this is at 0 K, for perfectly ordered crystals, without zero-point energy, spin–orbit coupling, a Hubbard U or long-range dispersion forces. VASP gives the energies, forces and stresses, and our own optimiser moves the atoms and the cell, with the stress corrected for the finite cutoff."}, "structure": {"cell": {"a": 5.039, "b": 3.724, "c": 7.081}, "sites": [["Ni", "4c", 0.0427, 0.25, 0.2011], ["Ni", "4c", 0.1669, 0.25, 0.5592], ["Si", "4c", 0.215, 0.25, 0.8828]], "relaxed_in": "LAK", "starting_structure": "a measured one from the Crystallography Open Database", "before_relaxation": {"space_group": "Pnma", "cell": {"a": 4.99, "b": 3.72, "c": 7.06}, "sites": [["Ni", "4c", 0.042, 0.25, 0.203], ["Ni", "4c", 0.175, 0.25, 0.563], ["Si", "4c", 0.237, 0.25, 0.886]]}}, "values": {"volume_Å3_per_atom": 11.07, "density_g_per_cm3": 7.27, "formation_energy_eV_per_atom": -0.401, "band_gap_eV": 0.0, "magnetic_order": "none"}, "measured": ["Measured at an unlisted temperature: a = 4.990 Å, b = 3.720 Å and c = 7.060 Å (Toman, Acta Crystallographica 5, 329, 1952; COD 2310985). The relaxed volume is 1.4% larger. In the measured cell, the relaxed fractional coordinates put every atom within 0.12 Å of its measured place."], "notes_on_the_results": {"notes": ["Relaxed Ni₂Si: space group Pnma, 12 atoms in the primitive cell, 11.07 Å³ per atom, 7.27 g/cm³", "Neighbours: Ni1 has 5 Si (2 at 2.35, 1 at 2.42 and 2 at 2.57 Å) and 8 Ni at 2.57 to 2.73 Å. Ni2 has 5 Si (4 at 2.30 to 2.32 and 1 at 2.79 Å) and 8 Ni at 2.57 to 2.73 Å. Si has 10 Ni at 2.30 to 2.79 Å. The shortest Si–Si distance is 3.14 Å.", "Formation energy: −0.401 eV per atom, from ferromagnetic fcc Ni (space group Fm-3m) and Si (space group Fd-3m).", "Magnetism: no moments. No lower state came from starting with parallel spins.", "Band gap (LAK): none, so it is a metal. The density of states at the Fermi level, averaged over about 0.1 eV, is 0.47 per eV per atom."]}, "run_times": {"this_calculation": ["VASP, LAK single point, 3 runs (12 atoms, light settings): from 3.1 min (180 k-points) to 12 min (180 k-points, spin-polarised) on 4 vCPUs (Intel Xeon), summing to 18 min.", "VASP, LAK single point (12 atoms, 336 k-points): 7.7 min on 16 vCPUs (AMD EPYC).", "The learned potential PET-OMat, finite-difference Hessian to precondition DFT's relaxation, 2 runs (12 atoms): 10 to 11 s each on 4 vCPUs (AMD EPYC).", "VASP, LAK relaxation, 2 runs (12 atoms): 9.3 min (144 k-points, 5 steps) and 18 min (336 k-points, 6 steps) on 16 vCPUs.", "VASP, LAK single point with band energies (12 atoms, 336 k-points, bands at 170 k-points): 8.8 min on 16 vCPUs (Intel Xeon).", "Together these used 13 vCPU-hours."]}}